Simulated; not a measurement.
{"formula": "Cu2MgSiSe4", "space_group": "Pmn2_1", "property": "spin–orbit splittings at the band edges", "method": {"name": "r²SCAN with spin–orbit coupling", "program": "dft", "known_error": "In our tests on 11 semiconductors with no atom heavier than tellurium, r²SCAN's split-off energies were typically 5% under the measured ones (in Carrier and Wei, arXiv:cond-mat/0403409), while its gaps are usually too narrow, and its spin splittings have had only one test against measurement (Sakano et al., arXiv:1205.3005)."}, "notes": ["The bands, and so the gap, were made self-consistent with spin–orbit coupling, with no atom moved.", "The remaining notes are on the crystal's structure and ground state.", "r²SCAN puts Cu's and Ag's filled d levels too high, so such a compound's gap is typically 0.6 to 1.1 eV too narrow, and can close."], "structure": {"cell": {"a": 7.955, "b": 6.782, "c": 6.514}, "sites": [["Cu", "4b", 0.2475, 0.1769, 0], ["Mg", "2a", 0, 0.3461, 0.4891], ["Si", "2a", 0, 0.6764, 0.9915], ["Se", "2a", 0, 0.3532, 0.887], ["Se", "2a", 0, 0.6966, 0.3441], ["Se", "4b", 0.2315, 0.8408, 0.8679]], "relaxed_in": "r²SCAN", "starting_structure": "a measured one from the Crystallography Open Database"}, "values": {"r²SCAN_gap_without_the_coupling_eV": 1.34, "r²SCAN_gap_with_the_coupling_eV": 1.33, "valence_top_at": "Γ", "conduction_bottom_at": "Γ", "valence_spin_splitting_meV": 0, "valence_spin_splitting_coefficient_α_eV_Å": "under 0.05", "conduction_spin_splitting_meV": 0, "conduction_spin_splitting_coefficient_α_eV_Å": "under 0.05"}, "ground_state": {"method": "r²SCAN", "program": "dft", "energy_above_hull_meV_per_atom": 14, "magnetic_order": "none"}, "notes_on_the_results": {"notes": ["Without the coupling, neither edge is a threefold level that lies clear of the other bands, so no split-off energy is given.", "Spins at the valence edge: the band's two branches lie within 1 meV of each other. Near Γ they have no splitting that is linear in k, or one with a coefficient under 0.05 eV Å.", "Spins at the conduction edge: the band's two branches lie within 1 meV of each other. Near Γ they have no splitting that is linear in k, or one with a coefficient under 0.05 eV Å."]}, "run_times": {"this_property": ["r²SCAN+SOC single point with band energies (16 atoms, 36 k-points, with a search for the band edges): 6.2 min on 16 vCPUs (AMD EPYC)."]}}